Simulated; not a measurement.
{"formula": "SrCa2MoO6", "space_group": "P2_1/c", "property": "Bader charges", "method": {"name": "r²SCAN, with Bader's analysis of the density", "program": "our DFT code", "known_error": "In our tests on over 100 crystals, our DFT code's and VASP's mean charges of an element differed by 0.01 e in the median, and by about 0.3 e at most, in perchlorates, where our DFT code's match a calculation with all the electrons."}, "notes": ["A Bader charge is not an oxidation state: in a salt it's usually smaller, and in an alloy it also counts how the atoms share the space.", "Our own script averages the atoms' charges, and gives any maximum of the density on a bond between two like atoms of a non-metal or metalloid to those atoms.", "The remaining notes are on the crystal's structure and ground state.", "The gap in r²SCAN is typically 20 to 30% too narrow, by our tests."], "structure": {"cell": {"a": 5.567, "b": 6.001, "c": 9.801, "beta": 123.67}, "sites": [["Sr", "2a", 0, 0, 0], ["Ca", "4e", 0.2177, 0.05, 0.7287], ["Mo", "2d", 0.5, 0, 0.5], ["O", "4e", 0.1728, 0.1587, 0.4628], ["O", "4e", 0.2546, 0.7384, 0.4053], ["O", "4e", 0.41, 0.0877, 0.2866]], "relaxed_in": "r²SCAN", "starting_structure": "a calculated one from the Alexandria database"}, "values": {"mean_charges_e": {"Sr": 1.6, "Ca": 1.6, "Mo": 2.9, "O": -1.28}, "mean_basin_volumes_Å3": {"Sr": 16.3, "Ca": 12.1, "Mo": 8.4, "O": 14.6}}, "ground_state": {"method": "r²SCAN", "program": "our DFT code", "energy_above_hull_meV_per_atom": 84, "magnetic_order": "none"}, "run_times": {"this_property": ["Our DFT code, r²SCAN single point with Bader charges (20 atoms, 140 k-points): 13 s on 16 vCPUs (AMD EPYC)."]}}